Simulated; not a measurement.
{"formula": "Na3PO4", "space_group": "P-42_1c", "property": "electric field gradients and quadrupole couplings", "method": {"name": "r²SCAN", "program": "dft", "known_error": "In our tests on 74 crystals, 83 quadrupole couplings of various elements lay typically 10% from the measured ones, and within 25% four times in five, though small ones can be far off."}, "notes": ["The gradients are for atoms at rest. Vzz is the tensor's principal value of largest size. A coupling is the size of eQVzz/h, for the isotope's tabulated quadrupole moment Q (Stone, IAEA, INDC(NDS)-0833, 2021). A site's number counts its element's sites in the structure's order.", "The remaining notes are on the crystal's structure and ground state.", "The gap in r²SCAN is typically 20 to 30% too narrow, by our tests."], "caution": "Some of these results are doubtful; see the notes after them.", "structure": {"cell": {"a": 10.798, "c": 6.703}, "sites": [["Na", "2a", 0, 0, 0], ["Na", "2b", 0, 0, 0.5], ["Na", "4d", 0, 0.5, 0.0525], ["Na", "8e", 0.0352, 0.2569, 0.311], ["Na", "8e", 0.2159, 0.7601, 0.042], ["P", "8e", 0.0148, 0.7358, 0.7714], ["O", "8e", 0.0141, 0.2086, 0.9774], ["O", "8e", 0.0812, 0.8331, 0.6391], ["O", "8e", 0.1038, 0.6241, 0.7981], ["O", "8e", 0.1059, 0.3088, 0.6692]], "relaxed_in": "r²SCAN", "starting_structure": "a calculated one from the Materials Project"}, "values": {"sites": {"Na1": {"Vzz_1e21_V_per_m2": 3.64, "asymmetry": 0.0, "Vzz_axis": "along c", "isotope": "23Na", "quadrupole_coupling_size_MHz": 9.16, "highest_NQR_line_MHz": 4.58}, "Na2": {"Vzz_1e21_V_per_m2": 1.74, "asymmetry": 0.0, "Vzz_axis": "along c", "isotope": "23Na", "quadrupole_coupling_size_MHz": 4.39, "highest_NQR_line_MHz": 2.19}, "Na3": {"Vzz_1e21_V_per_m2": 0.88, "asymmetry": 0.45, "Vzz_axis": "at right angles to c", "isotope": "23Na", "quadrupole_coupling_size_MHz": 2.22, "highest_NQR_line_MHz": 1.15}, "Na4": {"Vzz_1e21_V_per_m2": 1.29, "asymmetry": 0.18, "Vzz_axis": "at right angles to c", "isotope": "23Na", "quadrupole_coupling_size_MHz": 3.24, "highest_NQR_line_MHz": 1.63}, "Na5": {"Vzz_1e21_V_per_m2": -0.95, "asymmetry": 0.91, "Vzz_axis": "at right angles to c (towards a neighbouring O)", "isotope": "23Na", "quadrupole_coupling_size_MHz": 2.38, "highest_NQR_line_MHz": 1.34}, "P": {"Vzz_1e21_V_per_m2": 0.57, "asymmetry": 0.87}, "O1": {"Vzz_1e21_V_per_m2": 8.24, "asymmetry": 0.16, "isotope": "17O", "quadrupole_coupling_size_MHz": 5.1, "highest_NQR_line_MHz": 1.52}, "O2": {"Vzz_1e21_V_per_m2": 8.0, "asymmetry": 0.06, "isotope": "17O", "quadrupole_coupling_size_MHz": 4.95, "highest_NQR_line_MHz": 1.48}, "O3": {"Vzz_1e21_V_per_m2": 8.2, "asymmetry": 0.14, "isotope": "17O", "quadrupole_coupling_size_MHz": 5.08, "highest_NQR_line_MHz": 1.52}, "O4": {"Vzz_1e21_V_per_m2": 7.84, "asymmetry": 0.15, "isotope": "17O", "quadrupole_coupling_size_MHz": 4.85, "highest_NQR_line_MHz": 1.45}}}, "ground_state": {"method": "r²SCAN", "program": "dft", "energy_above_hull_meV_per_atom": 0, "magnetic_order": "none"}, "notes_on_the_results": {"notes": ["Where the asymmetry is near 1, Vzz's sign and axis say little."]}, "run_times": {"this_property": ["r²SCAN single point with electric field gradients (64 atoms, 54 k-points): 30 s on 16 vCPUs (AMD EPYC)."]}}